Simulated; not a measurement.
{"film": "amorphous In–Ga–Zn oxide (In:Ga:Zn = 1:3:6)", "defect": "one added H", "method": "Plane-wave PAW DFT in VASP 6.6.1, with the potentials In_d, Ga_d_GW, Zn, O and H, at 450 eV, in a periodic amorphous cell of about 72 metal atoms, made self-consistent at the one k-point (¼, ¼, ¼). Each run begins with a rough one in PBEsol, which in a charged cell gives a BRMIX warning, as it starts from neutral atoms. Every run is a single point at a structure that r²SCAN relaxed in our DFT code, in a cell that a learned potential had quenched. A defect's structure is a minimum from a search about one site. It needn't be the lowest there, nor its charge the stable one. The cell has one defect for about 100 O, and a uniform background cancels any charge. Its O are matched to the perfect film's by the least movement, which also names any vacant site, and a distance from the defect is from the nearest of that site and its H. The O K edge is the absorption of X-rays by one O's 1s electron, in the dipole approximation, as the mean of three polarisations. The cell is made self-consistent, without spin, with a whole 1s electron or half of one taken from that O and from the cell, in the meta-GGA r²SCAN or LAK. With that density held, the empty levels are found at four special k-points. A line's energy is its level, plus the cost in total energy of the whole hole in the same functional, plus one constant for each method, which puts crystalline ZnO's highest peak at 537.6 eV, the median of seven published spectra, which span 1.1 eV. Lines are Gaussians, 1 eV wide at half height, and there are no vibrations or excitations of a second electron. Everything is for 528 to 548 eV. The edge is where the cross-section first reaches 0.25 Mb, the mean energy is weighted by it, and a peak is a maximum that stands out by 3% of the highest. An initial-state shift is the depth of r²SCAN's 1s level with no hole, less the mean in the perfect cell. For that, the levels of the half of the atoms that lie furthest from the defect are aligned with the perfect cell's. The O is the hydroxyl's, or at a vacancy the one within 4 Å whose level the vacancy changes most, up or down. It's compared with the O at the same site of the perfect film. A film's spectrum would be the mean over all its O. The initial-state shifts aren't corrected for the charged defect's periodic images or background. In, Ga and Zn count as bonded to O within 2.65, 2.35 and 2.5 Å, and to H within 2.45, 2.2 and 2.25, and H to O within 1.3. Sites with no such form, which can be most of them, give no value. Two sites that lead to one form count once, and a quantity is over those that have it in all its methods.", "film's_making": "The film is modelled by 8 cubic, periodic and stoichiometric cells of 154 atoms, with no surface and no hydrogen of their own. A learned potential cooled each from a melt, at 10 K/ps from 1,900 to 700 K, at no pressure. r²SCAN relaxed the cells to zero pressure, though a cube keeps a shear stress of about 1 GPa, and aged them: it put a vacancy (neutral, and +2) or a proton at each O, or a hydride beside each metal atom, relaxed, undid that and relaxed again, and kept any form that was over 0.04 eV lower with no O–O or metal–metal bond. A wider search can still find lower ones. A sputtered or ALD film isn't made so, and its structure may differ.", "known_errors": "At three sites in r²SCAN with a whole hole, a 3×3×3 mesh in place of the four k-points changed the cross-section by 1% on average, and moved the edge and peaks by at most 0.1 eV, though a faint peak can come or go. No larger cell was tried, and no second code has repeated a spectrum.", "lab_check": "Six measured peaks of crystalline β-Ga₂O₃, In₂O₃ and Mg(OH)₂ were compared with our nearest ones. On the scale that we had fixed beforehand, from the highest peaks of ZnO and MgO, r²SCAN's with a whole hole were 1.0 eV off on average, or 30% of the peaks' spacing, which misses our bar of 15%. That matched different peaks of MgO, so after seeing the spectra we set the scale here on ZnO alone. On it the miss is 0.5 eV (15%) with a whole hole in either functional, which is no fresh test. Half a hole does as well on the oxides, but gives no separate first peak in the hydroxide. The heights weren't checked, and we found no measured spectrum of a film like these or of a defect.", "summary_of": "O K edges", "density_g/cm³": 5.44, "cells": 8, "the change from the perfect film in the edge of a hydroxyl's O at charge +1, in eV": {"values": 31, "how_many_of_those_are_of_a_form_that": {"leaves a lasting rearrangement of the film": 9, "relaxes to another structure in HSE06": 1, "lies over another that a wider search found at its site": 1}, "mean": {"r²SCAN, whole hole": 1.79, "r²SCAN, half a hole": 2.04, "LAK, whole hole": 1.85}, "standard_deviation": {"r²SCAN, whole hole": 0.37, "r²SCAN, half a hole": 0.4, "LAK, whole hole": 0.4}, "least": {"r²SCAN, whole hole": 0.83, "r²SCAN, half a hole": 1.04, "LAK, whole hole": 0.6}, "most": {"r²SCAN, whole hole": 2.34, "r²SCAN, half a hole": 2.58, "LAK, whole hole": 2.36}, "mean_by_the_atom's_neighbours,_or_for_a_hydroxyl's_H_by_its_O's": {"GaZn (7 values)": {"r²SCAN, whole hole": 1.64, "r²SCAN, half a hole": 1.98, "LAK, whole hole": 1.64}, "GaZn2 (3 values)": {"r²SCAN, whole hole": 1.79, "r²SCAN, half a hole": 2.13, "LAK, whole hole": 1.79}, "InZn (3 values)": {"r²SCAN, whole hole": 1.81, "r²SCAN, half a hole": 2.05, "LAK, whole hole": 1.87}, "InZn2 (6 values)": {"r²SCAN, whole hole": 1.62, "r²SCAN, half a hole": 1.79, "LAK, whole hole": 1.73}, "Zn3 (8 values)": {"r²SCAN, whole hole": 1.9, "r²SCAN, half a hole": 2.09, "LAK, whole hole": 2.0}}}, "the change from the perfect film in the mean energy of a hydroxyl's O at charge +1, in eV": {"values": 31, "how_many_of_those_are_of_a_form_that": {"leaves a lasting rearrangement of the film": 9, "relaxes to another structure in HSE06": 1, "lies over another that a wider search found at its site": 1}, "mean": {"r²SCAN, whole hole": 0.92, "r²SCAN, half a hole": 1.39, "LAK, whole hole": 0.96}, "standard_deviation": {"r²SCAN, whole hole": 0.22, "r²SCAN, half a hole": 0.22, "LAK, whole hole": 0.23}, "least": {"r²SCAN, whole hole": 0.57, "r²SCAN, half a hole": 0.88, "LAK, whole hole": 0.57}, "most": {"r²SCAN, whole hole": 1.38, "r²SCAN, half a hole": 1.88, "LAK, whole hole": 1.43}, "mean_by_the_atom's_neighbours,_or_for_a_hydroxyl's_H_by_its_O's": {"GaZn (7 values)": {"r²SCAN, whole hole": 0.93, "r²SCAN, half a hole": 1.38, "LAK, whole hole": 0.96}, "GaZn2 (3 values)": {"r²SCAN, whole hole": 0.71, "r²SCAN, half a hole": 1.19, "LAK, whole hole": 0.74}, "InZn (3 values)": {"r²SCAN, whole hole": 0.92, "r²SCAN, half a hole": 1.48, "LAK, whole hole": 0.95}, "InZn2 (6 values)": {"r²SCAN, whole hole": 1.0, "r²SCAN, half a hole": 1.44, "LAK, whole hole": 1.04}, "Zn3 (8 values)": {"r²SCAN, whole hole": 0.89, "r²SCAN, half a hole": 1.37, "LAK, whole hole": 0.94}}}, "the edge of a hydroxyl's O at charge +1, in eV": {"values": 31, "how_many_of_those_are_of_a_form_that": {"leaves a lasting rearrangement of the film": 9, "relaxes to another structure in HSE06": 1, "lies over another that a wider search found at its site": 1}, "mean": {"r²SCAN, whole hole": 533.64, "r²SCAN, half a hole": 533.79, "LAK, whole hole": 533.62}, "standard_deviation": {"r²SCAN, whole hole": 0.35, "r²SCAN, half a hole": 0.48, "LAK, whole hole": 0.36}, "least": {"r²SCAN, whole hole": 533.03, "r²SCAN, half a hole": 532.6, "LAK, whole hole": 532.77}, "most": {"r²SCAN, whole hole": 534.21, "r²SCAN, half a hole": 534.62, "LAK, whole hole": 534.23}, "mean_by_the_atom's_neighbours,_or_for_a_hydroxyl's_H_by_its_O's": {"GaZn (7 values)": {"r²SCAN, whole hole": 533.6, "r²SCAN, half a hole": 533.91, "LAK, whole hole": 533.53}, "GaZn2 (3 values)": {"r²SCAN, whole hole": 534.0, "r²SCAN, half a hole": 534.34, "LAK, whole hole": 533.9}, "InZn (3 values)": {"r²SCAN, whole hole": 533.1, "r²SCAN, half a hole": 533.17, "LAK, whole hole": 533.08}, "InZn2 (6 values)": {"r²SCAN, whole hole": 533.39, "r²SCAN, half a hole": 533.37, "LAK, whole hole": 533.45}, "Zn3 (8 values)": {"r²SCAN, whole hole": 533.83, "r²SCAN, half a hole": 533.91, "LAK, whole hole": 533.8}}}, "the mean energy of a hydroxyl's O at charge +1, in eV": {"values": 31, "how_many_of_those_are_of_a_form_that": {"leaves a lasting rearrangement of the film": 9, "relaxes to another structure in HSE06": 1, "lies over another that a wider search found at its site": 1}, "mean": {"r²SCAN, whole hole": 539.51, "r²SCAN, half a hole": 540.23, "LAK, whole hole": 539.49}, "standard_deviation": {"r²SCAN, whole hole": 0.25, "r²SCAN, half a hole": 0.27, "LAK, whole hole": 0.27}, "least": {"r²SCAN, whole hole": 539.03, "r²SCAN, half a hole": 539.72, "LAK, whole hole": 538.98}, "most": {"r²SCAN, whole hole": 539.9, "r²SCAN, half a hole": 540.67, "LAK, whole hole": 539.92}, "mean_by_the_atom's_neighbours,_or_for_a_hydroxyl's_H_by_its_O's": {"GaZn (7 values)": {"r²SCAN, whole hole": 539.55, "r²SCAN, half a hole": 540.3, "LAK, whole hole": 539.54}, "GaZn2 (3 values)": {"r²SCAN, whole hole": 539.58, "r²SCAN, half a hole": 540.39, "LAK, whole hole": 539.56}, "InZn (3 values)": {"r²SCAN, whole hole": 539.29, "r²SCAN, half a hole": 540.01, "LAK, whole hole": 539.24}, "InZn2 (6 values)": {"r²SCAN, whole hole": 539.39, "r²SCAN, half a hole": 540.02, "LAK, whole hole": 539.39}, "Zn3 (8 values)": {"r²SCAN, whole hole": 539.56, "r²SCAN, half a hole": 540.27, "LAK, whole hole": 539.52}}}}